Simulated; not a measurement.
{"formula": "Cu2ICl3", "space_group": "Pm", "property": "refractive index and optical absorption", "method": {"name": "r²SCAN+rVV10 by independent particles, moved to HSE06's gap, without excitons, local fields, phonons or spin–orbit coupling", "program": "dft", "known_error": "In our test on PbTe, whose gap spin–orbit coupling nearly closes, this method falsely made it a solar cell of 28% efficiency."}, "notes": ["Spin–orbit coupling, which is left out, may change the gap and this spectrum.", "The onsets share the error of HSE06's gap. In our tests on 44 magnetic insulators of 3d metals, HSE06 missed the measured gap, mostly an edge of absorption, by 0.7 eV on average, and was usually too wide.", "The remaining notes are on the crystal's structure and ground state.", "r²SCAN binds monovalent Cu in halides too weakly against divalent Cu and the metal, by 0.3 to 0.5 eV for each Cu atom in our tests against measurement. So it makes the real CuCl, CuBr and CuI unstable, and halides with less Cu too stable.", "The ground state's band edges weren't searched for again with spin–orbit coupling, so its gap with that may be too wide. The ground state's two gaps alone don't show whether spin–orbit coupling has inverted the bands.", "Without a U, the gap in r²SCAN+rVV10 of a compound with moments on an open d shell can be several times too narrow.", "r²SCAN+rVV10 can choose the wrong magnetic order, or give one to a crystal that really has none."], "caution": "Some of these results are doubtful; see the notes after them.", "structure": {"cell": {"a": 7.172, "b": 3.382, "c": 6.931, "beta": 120.6}, "sites": [["Cu", "1a", 0, 0, 0], ["Cu", "1b", 0.4753, 0.5, 0.4808], ["I", "1a", 0.7393, 0, 0.4653], ["Cl", "1a", 0.2698, 0, 0.4977], ["Cl", "1b", 0.2174, 0.5, -0.0001], ["Cl", "1b", 0.7821, 0.5, -0.0037]], "relaxed_in": "r²SCAN+rVV10", "starting_structure": "a calculated one from the Open Quantum Materials Database"}, "values": {"refractive_index_at_long_wavelengths": 2.58, "electronic_permittivity": 7.08, "refractive_index_at_589_nm": 3.62, "refractive_index_at_589_nm_by_polarisation": {"at 33° from a": 3.55, "perpendicular to the ab plane": 2.05, "at 33° from b": 5.72}, "birefringence_at_long_wavelengths": 1.58, "birefringence_at_589_nm": 3.669, "abbe_number": null, "onset_of_direct_absorption_at_1_per_μm_eV": 1.46, "onset_above_band_gap_eV": 0.05, "onset_of_direct_absorption_at_10_per_μm_eV": 1.85, "direct_absorption_at_589_nm_per_μm": 47, "efficiency_of_an_ideal_solar_cell_0.5_μm_thick_by_direct_absorption_percent": 30.6}, "ground_state": {"method": "r²SCAN+rVV10", "program": "dft", "energy_above_hull_meV_per_atom": 26, "magnetic_order": "antiferromagnetic"}, "notes_on_the_results": {"notes": ["Spin–orbit coupling takes much of r²SCAN+rVV10's gap, so this spectrum, which lacks it, may be far from the real one.", "Every transition is moved up by 1.25 eV, which makes the least direct gap 1.46 eV, as in HSE06. The band gap in HSE06 is 1.41 eV, and without phonons nothing is absorbed between the two.", "The transition across r²SCAN+rVV10's least direct gap is forbidden or nearly so: its Kane energy 2|p|²/m is under 0.01 eV. The first transition at that point whose mean Kane energy is 1 eV or more lies 0.63 eV higher.", "The polarisations' onsets lie close together: their spread, from where one reaches 1 per μm to where all do, is 0.01 eV.", "Up to 8 eV, the mean ε₂, smoothed by 0.1 eV, has peaks of 19 at 2.1 eV, 2.5 at 3.4 eV, 3.2 at 4.1 eV and 1.2 at 5.9 eV.", "Light of 589 nm lies above the direct gap, so the index there is the real part of a complex one, which we haven't tested and which can change fast with the wavelength. The mean index doesn't rise from 656 nm to 486, where it is 3.81 and 1.52, so it has no Abbe number.", "The mean indices, the absorption, its onsets and the efficiency are from n and k averaged over the three principal polarisations, whose permittivities are the eigenvalues of the complex tensor. The electronic permittivity is the mean of those eigenvalues in the static limit, and so needn't be the mean index squared. At 589 nm the three polarisations have indices of 2.05, 2.49 and 6.31, and coefficients 4πk/λ of 1.8, 21 and 118 per μm. The principal polarisations aren't all linear here, so their indices differ from those of linear ones, which give the birefringence. Where the polarisations differ much, a real film or powder can be far from their mean, depending on its grains' size and orientation.", "Sunlight (AM1.5G) offers 32.6 mA/cm² above the band gap of 1.41 eV, of which a film 500 nm thick on a mirror, with no reflection at its front, absorbs 30.0 by direct transitions. With only the radiative loss of a perfect absorber with that gap, a film's efficiency would be 30.6%. That is as uncertain as the absorption near the edge.", "The shift exceeds the gap that it corrects, so the strength of the absorption near the edge is uncertain. Where that absorption is strong, the index is uncertain too, even at long wavelengths. In a magnet one shift for all transitions is crude, and those within an ion's own shell, which colour many such crystals, are missing. Its magnetic order, with its orbitals, has less symmetry than the given structure, and so adds to any difference between polarisations. Domains, or warmth, would average that part out. Local fields would lower the index and the absorption most for light polarised perpendicular to its layers. In our tests on four layered semiconductors, that index less the one within the layers was 0.2 to 0.6 too high, so a large birefringence may be half the real one, and a small one many times too small or of the wrong sign. If p, d or f levels of I form a band edge, spin–orbit coupling mixes them, which can brighten a weak or forbidden transition, though not one that parity forbids.", "The remaining notes are on the crystal's structure and ground state.", "A non-collinear magnetic order, of which none was calculated, is likely to be lower.", "In its magnetic order, a distortion strains the crystal by up to 0.3% and shifts atoms by up to 0.03 Å, which is averaged out in the structure that is given."]}, "run_times": {"this_property": ["HSE06 single point with band energies (24 atoms, 18 k-points, bands at 9 k-points, spin-polarised): 2.3 min on 32 vCPUs (Intel Xeon).", "r²SCAN+rVV10 single point with independent-particle optics (24 atoms, 192 k-points, 258 bands, k·p interpolation between the k-points, spin-polarised): 16 min on 16 vCPUs (Intel Xeon).", "r²SCAN+rVV10 single point with independent-particle optics (24 atoms, 192 k-points, 1 k-point for the optics, 30 empty bands, spin-polarised): 9.3 min on 16 vCPUs (Intel Xeon).", "Together these used 8.0 vCPU-hours."]}}